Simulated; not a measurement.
{"formula": "TiNb6Au", "space_group": "Amm2", "property": "plasma frequency and Fermi velocity", "method": {"name": "r²SCAN", "program": "The DFT code and BoltzTraP2 26.3.1", "known_error": "In our tests on 28 metals, its plasma frequencies missed the measured ones by 13% in the median and were mostly too high, most of all in the magnets Fe and FeSn, at 1.7 and 2.6 times the measured."}, "notes": ["BoltzTraP2 interpolated the bands from 235 irreducible k-points. The sums over the Fermi surface are at 300 K, without spin–orbit coupling. The plasma frequency is Drude's, unscreened. All electrons are taken to have one mean free path λ, which isn't calculated. Correlations that make electrons heavier are left out."], "values": {"plasma_frequency_eV": 5.2, "rms_fermi_velocity_1e5_m_per_s": 4.93, "resistivity_times_mean_free_path_1e-16_ohm_m2": 9.39, "lowest_plasma_frequency_eV": 5.1, "highest_plasma_frequency_eV": 5.25, "resistivity_times_mean_free_path_along_best_axis_1e-16_ohm_m2": 8.91, "resistivity_times_mean_free_path_along_worst_axis_1e-16_ohm_m2": 9.88}, "structure": {"cell": {"a": 3.343, "b": 9.213, "c": 9.19}, "sites": [["Ti", "2a", 0, 0, 0], ["Nb", "2a", 0, 0, 0.492], ["Nb", "2b", 0.5, 0, 0.242], ["Nb", "4d", 0, 0.2433, 0.2478], ["Nb", "4e", 0.5, 0.2473, 0.4968], ["Au", "2b", 0.5, 0, 0.7522]], "relaxed_in": "r²SCAN", "starting_structure": "a calculated one from the Alexandria database"}, "ground_state": {"method": "r²SCAN", "program": "dft", "energy_above_hull_meV_per_atom": 25, "magnetic_order": "none"}, "notes_on_the_results": {"notes": ["The plasma frequency is 5.25 eV along b, 5.24 along a and 5.10 along c, with a root mean square of 5.20. On their own k-mesh, these sums have 0.75 states per eV and atom at the Fermi level.", "The resistivity times λ is 8.91 × 10⁻¹⁶ Ω m² along a, 9.42 along b and 9.88 along c, with a harmonic mean of 9.39."]}, "run_times": {"this_property": ["r²SCAN single point with band energies (8 atoms, 288 k-points, bands at 97 k-points): 27 s on 4 vCPUs (AMD EPYC).", "r²SCAN single point with band energies, 2 runs (8 atoms, 288 k-points): 12 s (bands at 235 k-points) and 17 s (bands at 320 k-points) on 16 vCPUs (AMD EPYC).", "BoltzTraP2, band interpolation and Boltzmann transport, 2 runs (8 atoms, 8 bands): 4 s (97 irreducible k-points) and 4 s (235 irreducible k-points) on 4 vCPUs (AMD EPYC).", "Together these used 10 vCPU-minutes."]}}